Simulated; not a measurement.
{"formula": "BiIrF8", "space_group": "P2_1/m", "property": "relaxed structure and formation energy", "method": {"name": "r²SCAN+rVV10", "program": "dft", "known_error": "On layered crystals in our tests, it missed measured formation enthalpies by 0.08 eV per atom and volumes by 1.9% on average; but in 131 F-rich crystals, r²SCAN+rVV10, mostly without a U, made every volume smaller than the measured one, by 6% on average. Its competing phases and elements may have used any of our builds. Put on one zero, their energies agreed within 0.13 meV per atom in nine of ten, but about one magnetic run in fifty ended in another state."}, "notes": ["A learned potential took the relaxation's first steps, and DFT finished it. No distortion of lower symmetry was looked for, except any that an order of spins or orbitals brings, so the crystal may be unstable against one.", "The values with spin–orbit coupling rest on a further run, with no atom moved and the spins started along c. All the others leave it out. In our tests on four compounds of Pb, formation energies lay 0.12 eV per atom below measured enthalpies on average without the coupling, and 0.03 below with it.", "The hull is built from a list of measured and predicted phases of these elements, in the same method. Most of those were relaxed by a learned potential and then loosely by DFT, which in a few left the potential's cell as it was.", "In our tests the cohesive energies of 22 transition metals missed by 0.4 eV per atom on average, and a compound carries its elements' errors in proportion.", "Without spin–orbit coupling, which lowers free atoms of Tl, Pb, Bi and Po, the cohesive energy is too high.", "A label such as F1 counts that element's sites, in the structure's order.", "The formation energy is relative to rhombohedral Bi, fcc Ir and F₂ molecules.", "Our list of phases has no other structure of this formula, so none was compared.", "Without a U, the gap in r²SCAN+rVV10 of a compound with moments on an open d shell can be several times too narrow.", "The magnetic orders were compared without spin–orbit coupling, which is strong on Ir, and can change which is lowest.", "r²SCAN+rVV10 can choose the wrong magnetic order, or give one to a crystal that really has none."], "values": {"formation_energy_eV_per_atom": -2.035, "energy_above_hull_meV_per_atom": 8, "cohesive_energy_eV_per_atom": 3.76, "band_gap_eV": 0.55, "gap_is_direct": true, "least_direct_gap_eV": 0.55, "density_g_per_cm3": 6.42, "volume_Å3_per_atom": 14.31, "magnetic_order": "antiferromagnetic", "kind_of_order_is_decided_in_this_method": true, "net_moment_μB_per_formula_unit": 0.0, "formation_energy_with_spin_orbit_eV_per_atom": -1.998, "band_gap_with_spin_orbit_eV": 0.65, "dimensions_of_bonding": 3, "is_polar": false, "nearest_neighbours_Å": {"Ir–F": 1.85, "Bi–F": 2.19}, "neighbours": {"Bi": "9 F at 2.19 to 2.90 Å [1 more F at 3.44 Å]", "Ir": "6 F at 1.85 to 1.96 Å [IrF₆ octahedron, angles 85 to 95°]", "F1": "1 Ir at 1.86 Å", "F2, F3 and F4": "1 Ir at 1.90 to 1.96 Å and 1 Bi at 2.33 to 2.60 Å (Ir–F–Bi 129 to 168°)", "F5": "2 Bi at 2.19 and 2.31 Å (110° apart)", "F6": "1 Ir at 1.85 Å and 1 Bi at 2.90 Å (Ir–F–Bi 124°)"}, "shortest_distances_of_other_pairs_Å": {"Bi–Bi": 3.69, "Bi–Ir": 4.0}, "lowest_mixture_of_other_formulas": [{"formula": "IrF6", "space_group": "Pnma", "share_of_atoms": 0.467, "formation_energy_eV_per_atom": -1.646, "structure_is_from": "the Materials Project"}, {"formula": "BiF3", "space_group": "Pnma", "share_of_atoms": 0.4, "formation_energy_eV_per_atom": -2.671, "structure_is_from": "the Materials Project"}, {"formula": "IrF3", "space_group": "R-3c", "share_of_atoms": 0.133, "formation_energy_eV_per_atom": -1.545, "structure_is_from": "the Materials Project"}], "energy_above_that_mixture_meV_per_atom": 8}, "structure": {"cell": {"a": 6.268, "b": 6.779, "c": 7.02, "beta": 106.42}, "sites": [["Bi", "2e", 0.0719, 0.25, 0.4335], ["Ir", "2e", 0.6986, 0.25, 0.8106], ["F", "2e", 0.445, 0.25, 0.8993], ["F", "2e", 0.5038, 0.25, 0.5486], ["F", "2e", 0.8947, 0.25, 0.0759], ["F", "2e", 0.9732, 0.25, 0.729], ["F", "4f", 0.1996, 0.5368, 0.6063], ["F", "4f", 0.2906, 0.0229, 0.1928]], "relaxed_in": "r²SCAN+rVV10", "before_relaxation": {"source": "a guess, made by putting other elements into another crystal's structure, and relaxing or resizing it with learned potentials", "space_group": "P2_1/m", "cell": {"a": 6.335, "b": 6.661, "c": 7.069, "beta": 105.87}, "sites": [["Bi", "2e", 0.078, 0.25, 0.4241], ["Ir", "2e", 0.699, 0.25, 0.8101], ["F", "2e", 0.4556, 0.25, 0.9066], ["F", "2e", 0.5064, 0.25, 0.5521], ["F", "2e", 0.8928, 0.25, 0.0718], ["F", "2e", 0.961, 0.25, 0.7208], ["F", "4f", 0.1931, 0.5328, 0.6123], ["F", "4f", 0.2903, 0.0323, 0.1964]]}}, "notes_on_the_results": {"notes": ["Through its 9 F, Bi shares edges with 2 Bi, and corners with 5 Ir. Through its 6 F, Ir shares corners with 5 Bi.", "The relaxed crystal is itself among the listed phases, one built by analogy with a form of SbAsF₈.", "The band gap is direct, at the zone-boundary point k = (0.5, 0.5, 0). Here k is in the reciprocal axes of the conventional cell.", "Spin–orbit coupling changes the gap by at most a third, and on average narrows the direct gaps by under a third of the least one, so the bands are taken not to be inverted by it."]}, "run_times": {"relaxation_and_ground_state": ["The learned potential PET-MAD, first guess at the structure, which DFT may not use (20 atoms): 13 s on 4 vCPUs (AMD EPYC).", "r²SCAN+rVV10 single point, 17 runs (spin-polarised): from 7 s (20 atoms, 36 k-points) to 19 s (20 atoms, 192 k-points) on 16 vCPUs (AMD EPYC), summing to 3.3 min.", "r²SCAN+rVV10 single point (20 atoms, 40 k-points, light settings): 12 s on 4 vCPUs (AMD EPYC).", "r²SCAN+rVV10 relaxation, 3 runs (20 atoms, spin-polarised): from 21 s (150 k-points, 2 steps) to 38 s (72 k-points, 11 steps) on 16 vCPUs (AMD EPYC), summing to 80 s.", "r²SCAN+rVV10 single point with band energies, 3 runs (20 atoms, spin-polarised): from 19 s (40 k-points, bands at 13 k-points) to 61 s (150 k-points, bands at 151 k-points) on 16 vCPUs (AMD EPYC), summing to 1.9 min.", "r²SCAN+rVV10+SOC single point with band energies, 2 runs (20 atoms, 40 k-points): 75 s (bands at 13 k-points) and 14 min (with a search for the band edges over many further k-points) on 16 vCPUs (AMD EPYC).", "Together these used 5.9 vCPU-hours."]}}